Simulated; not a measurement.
{"formula": "C6H4CuN4O2", "space_group": "P2_12_12_1", "property": "refractive index and optical absorption", "method": {"name": "r²SCAN+rVV10 by independent particles, moved to HSE06's gap, without excitons, local fields, phonons or spin–orbit coupling", "program": "dft", "known_error": "We have no test on magnets, and in our tests on 54 other crystals with direct gaps over 1.2 eV, it missed the refractive index measured below the gap by 3% on average."}, "notes": ["The onsets share the error of HSE06's gap. In our tests on nine magnetic oxides of copper, HSE06's gap was always wider than the measured one, by 1.4 eV on average.", "The remaining notes are on the crystal's structure and ground state.", "r²SCAN makes azides too stable beside N₂. So an azide can seem stable though the real one would release energy by giving off N₂.", "Without a U, the gap in r²SCAN+rVV10 of a compound with moments on an open d shell can be several times too narrow.", "r²SCAN+rVV10 can choose the wrong magnetic order, or give one to a crystal that really has none."], "caution": "Some of these results are doubtful; see the notes after them.", "values": {"refractive_index_at_long_wavelengths": 1.83, "electronic_permittivity": 3.35, "refractive_index_at_589_nm": 1.9, "refractive_index_at_589_nm_by_polarisation": {"along a": 1.82, "along b": 1.66, "along c": 2.18}, "birefringence_at_long_wavelengths": 0.47, "birefringence_at_589_nm": 0.529, "abbe_number": 13, "onset_of_direct_absorption_at_1_per_μm_eV": 3.07, "onset_above_band_gap_eV": 0.02, "onset_of_direct_absorption_at_10_per_μm_eV": 3.13, "direct_absorption_at_589_nm_per_μm": 0, "efficiency_of_an_ideal_solar_cell_0.5_μm_thick_by_direct_absorption_percent": 3.1}, "structure": {"cell": {"a": 6.194, "b": 9.421, "c": 12.386}, "sites": [["Cu", "4a", 0.1851, 0.199, 0.4876], ["C", "4a", 0.0083, 0.5447, 0.489], ["C", "4a", 0.052, 0.6114, 0.702], ["C", "4a", 0.065, 0.6465, 0.8196], ["C", "4a", 0.1061, 0.0189, 0.8354], ["C", "4a", 0.1698, 0.6386, 0.5192], ["C", "4a", 0.1949, 0.6705, 0.6278], ["O", "4a", 0.0945, 0.1111, 0.6229], ["O", "4a", 0.2327, 0.7109, 0.8501], ["N", "4a", 0.1121, 0.6785, 0.0731], ["N", "4a", 0.1326, 0.6703, 0.1697], ["N", "4a", 0.1253, 0.984, 0.9395], ["N", "4a", 0.1549, 0.6596, 0.2611], ["H", "4a", -0.0134, 0.5141, 0.4054], ["H", "4a", 0.2177, 0.9696, 0.7795], ["H", "4a", 0.177, 0.2602, 0.1556], ["H", "4a", 0.2248, 0.3171, 0.9582]], "relaxed_in": "r²SCAN+rVV10", "starting_structure": "a measured one from the Crystallography Open Database"}, "ground_state": {"method": "r²SCAN+rVV10", "program": "dft", "energy_above_hull_meV_per_atom": 315, "magnetic_order": "ferromagnetic", "kind_of_order_is_decided_in_this_method": false}, "notes_on_the_results": {"notes": ["Every transition is moved up by 1.91 eV, which makes the least direct gap 3.06 eV, as in HSE06. That is also its band gap.", "The transition across r²SCAN+rVV10's least direct gap, at Γ, is forbidden or nearly so: its Kane energy 2|p|²/m is under 0.01 eV. No transition at that point up to 3.0 eV higher has a mean Kane energy of 1 eV. But absorption is strong just above that gap, so the transition across the least direct gap doesn't describe the edge.", "The polarisations' onsets lie close together: their spread, from where one reaches 1 per μm to where all do, is 0.02 eV.", "Up to 10 eV, the mean ε₂, smoothed by 0.1 eV, has 7 peaks, of which the lowest in energy and the most prominent are 1.7 at 3.2 eV, 1.0 at 3.7 eV, 1.6 at 5.5 eV and 5.8 at 7.2 eV.", "Sunlight (AM1.5G) offers 1.6 mA/cm² above the band gap of 3.06 eV, of which a film 500 nm thick on a mirror, with no reflection at its front, absorbs 1.2. With only the radiative loss of a perfect absorber with that gap, a film's efficiency would be 3.1%. That is as uncertain as the absorption near the edge.", "The shift exceeds the gap that it corrects, so the strength of the absorption near the edge is uncertain. Where that absorption is strong, the index is uncertain too, even at long wavelengths. In a magnet one shift for all transitions is crude, and those within an ion's own shell, which colour many such crystals, are missing. Local fields, which are strong in a molecule or a molecular ion, would lower the index most along its bonds, and can halve the birefringence, though they hardly changed a carbonate's.", "The remaining notes are on the crystal's structure and ground state.", "Its volume ends 6% smaller than in the measured structure from which it began.", "The magnetic order is undecided, since the lowest states are too close to rank with confidence."]}, "run_times": {"this_property": ["HSE06 single point with band energies (68 atoms, 18 k-points, bands at 6 k-points, spin-polarised): 98 s on 32 vCPUs (AMD EPYC).", "r²SCAN+rVV10 single point with independent-particle optics (68 atoms, 48 k-points, 12-point k-mesh for the optics, 330 bands, k·p interpolation between the k-points, spin-polarised): 2.3 min on 16 vCPUs (AMD EPYC).", "r²SCAN+rVV10 single point with independent-particle optics (68 atoms, 48 k-points, 1 k-point for the optics, 82 empty bands, spin-polarised): 3.3 min on 16 vCPUs (AMD EPYC).", "Together these used 2.4 vCPU-hours."]}}